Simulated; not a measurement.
{"formula": "Ba2PuTaO6", "space_group": "Fm-3m", "property": "band gap", "method": {"name": "HSE06, without phonons or spin–orbit coupling", "program": "dft", "known_error": "We have no test on such magnets, and in our tests on four magnetic dioxides of actinides HSE06 missed the measured gap by 0.3 eV on average."}, "notes": ["The least direct gap is taken within one spin.", "HSE06 with spin–orbit coupling isn't set up here for magnets.", "Spin–orbit coupling, which is left out, splits a partly filled f shell, and may change this gap markedly.", "The remaining notes are on the crystal's structure and ground state.", "A partly filled 5f shell has several states in r²SCAN, and a calculation can end in one that is up to 0.1 eV per atom above the lowest, with another gap and another ranking of the magnetic orders.", "r²SCAN puts the filled 5f levels of plutonium too high and the empty ones too low, so the real gap may be much wider than r²SCAN's, as it was by 1.5 to 2 eV in our tests of three dioxides.", "The ground state's two gaps alone don't show whether spin–orbit coupling has inverted the bands.", "r²SCAN can choose the wrong magnetic order, or give one to a crystal that really has none."], "caution": "The crystal's structure or ground state is in some doubt; see the notes after the results.", "values": {"band_gap_eV": 1.96, "gap_type": "indirect, but nearly direct", "valence_top_at": "X", "conduction_bottom_at": "Γ", "least_direct_gap_eV": 1.98, "least_direct_gap_at": "Γ", "band_gap_with_spin_orbit_eV": null}, "structure": {"cell": {"a": 8.592}, "sites": [["Ba", "8c", 0.25, 0.25, 0.25], ["Pu", "4a", 0, 0, 0], ["Ta", "4b", 0.5, 0.5, 0.5], ["O", "24e", 0.268, 0, 0]], "relaxed_in": "r²SCAN", "starting_structure": "a calculated one from the Materials Project"}, "ground_state": {"method": "r²SCAN", "program": "dft", "energy_above_hull_meV_per_atom": 9, "band_gap_eV": 0.84, "band_gap_with_spin_orbit_eV": 0.29, "magnetic_order": "ferromagnetic", "kind_of_order_is_decided_in_this_method": false}, "notes_on_the_results": {"notes": ["Both edges belong to the majority spin.", "The remaining notes are on the crystal's structure and ground state.", "The crystal lies 9 meV per atom above another structure of this formula, one built by analogy with a form of Ba₂CeTaO₆, in space group C2/m.", "The ground state's moments on plutonium are the spins alone, without the orbital moments that spin–orbit coupling brings. The real moments on plutonium, and their order, may be quite different, or they may vanish.", "The magnetic order is undecided, since the lowest states are too close to rank with confidence.", "The gap depends on the order: in r²SCAN and on the same k-points, another state, with opposed spins and no net moment, has a gap that is 0.16 eV wider.", "A distortion to a lower symmetry strains the crystal by up to 0.6%, which is averaged out in the structure that is given."]}, "run_times": {"this_property": ["HSE06 single point with band energies, 2 runs (10 atoms, 75 k-points, bands at 6 k-points, spin-polarised): 1.9 to 3.2 min each on 16 vCPUs (Intel Xeon).", "PBEsol+U single point, 2 runs (10 atoms, 16 k-points, spin-polarised): 12 to 14 s each on 4 vCPUs (Intel Xeon).", "PBEsol+U search for the lowest filling of the orbitals (10 atoms, 16 k-points, spin-polarised, light settings): 31 s on 4 vCPUs (Intel Xeon).", "Together these used 84 vCPU-minutes."]}}